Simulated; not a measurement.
{"material": "P4₂/mnm MgF₂(110) on graphene", "what": "A dielectric film's permittivity, and the inverse capacitance of its ideal interface, calculated in r²SCAN+rVV10", "check_against_measurements": "The interface capacitance from this method failed its check against measurements, so it is only an ideal, abrupt interface's and shouldn't be taken for a real device's. On six measured capacitors it did worse than guessing, being about 60 m²/F too low for two of amorphous Al₂O₃, for which sapphire stood in, and from 7 too low to 9 too high for the others. The permittivities were far better than guessing, but also missed the bars that were set beforehand: the static one through a few crystals with soft modes, and the electronic one narrowly.", "cell": {"method": "Both lattices are from r²SCAN+rVV10 in VASP, and the channel is strained to fit the film. This is the pair's smallest fit, whose faces needn't be those that would grow. The learned potential PET-MAD, with D3's dispersion, relaxed 32 placings and chose the endings and how the two lie, on a thicker channel that was then cut to one layer. r²SCAN+rVV10 in our DFT code then relaxed the stack to 0.01 eV/Å, within any symmetry that it nearly had, and with the channel's furthest plane of atoms held where that potential left it. The DFT runs have no spin. It wasn't searched for unstable modes, and nothing tests whether the two would react.", "film": {"bulk_lattice_lengths_A": [4.586, 4.586, 3.027], "atoms": 168, "thickness_between_outer_atoms_A": 22.2, "plane_at_the_interface_before_relaxing": "4 F"}, "channel": {"bulk_lattice_lengths_A": [2.456, 2.456, 6.64], "atoms": 30, "thickness_between_outer_atoms_A": 0.0, "plane_at_the_interface_before_relaxing": "30 C", "strain_in_the_plane": "+1.7% and −1.4%"}, "shortest_distance_across": "2.86 Å, from the channel's C to the film's F"}, "warnings": ["The film meets the channel with a bare cut of its crystal, whose atoms lack neighbours. A real, passivated face may lie further off, and each Å of vacuum adds 11.3 m²/F."], "definitions": "The permittivity is along the film's normal. For a film of thickness t, 1/C per area is t/(ε ε₀) plus this one interface's inverse capacitance, and a capacitor's other interface adds its own. t counts from where the film would begin if all its atoms had the density of its middle, and each Å by which that plane is moved into the film adds 11.29/ε m²/F. A negative value only means that the film acts thinner than t. The added oxide thickness is the same quantity in Å of SiO₂. The channel's quantum capacitance is left out, and is a further term in series, which can be far larger. Here t counts from 2.41 Å above the channel's highest atom. Our DFT code's own output counts t from the input's dielectric_boundary, midway between the two sides, so it prints another value.", "with_relaxed_ions": {"method": "r²SCAN+rVV10, on 3×3 k-points with 0.026 eV of Fermi–Dirac smearing. A charged sheet over the film draws in 3×10¹² electrons per cm², and the values come from a straight line through the potential's change in the film. The ions relax in its field, at 0 K, with the film free along its normal and in shear but clamped in its plane. Constant forces cancel those that the first relaxation left.", "program": "Our DFT code (PAW, 500 eV)", "known_error": "The permittivity was a median of 4% from measurements at room temperature, on 39 crystals, but four of the five measured above 30 came out 18 to 110% too high. The inverse capacitance failed its check, and in trials on about 40 stacks a thicker film, a tighter relaxation or an electrode's finer k-mesh moved it by up to 0.8 m²/F, but for one that then fell into another structure.", "errors_from_the_lines_bend_and_any_leak_alone": {"permittivity": 0.03, "inverse_capacitance_m2_per_F": 0.1}, "static_permittivity": 5.39, "inverse_interface_capacitance_m2_per_F": 12.1, "added_oxide_thickness_A": 4.2}, "with_frozen_ions": {"method": "r²SCAN+rVV10, on 3×3 k-points with 0.026 eV of Fermi–Dirac smearing. A charged sheet over the film draws in 3×10¹² electrons per cm², and the values come from a straight line through the potential's change in the film. The ions are frozen.", "program": "Our DFT code (PAW, 500 eV)", "known_error": "The permittivity was 5% too high on average, against 36 measured crystals. This inverse capacitance wasn't compared with measurements. A k-mesh twice as fine moved it by up to 0.3 m²/F on ten electrodes. VASP repeated it within 0.5 on five of the six stacks that had a value in both codes.", "errors_from_the_lines_bend_and_any_leak_alone": {"permittivity": 0.0005, "inverse_capacitance_m2_per_F": 0.02}, "electronic_permittivity": 1.96, "inverse_interface_capacitance_m2_per_F": 13.3, "added_oxide_thickness_A": 4.6}, "bulk_crystal": {"method": "The dielectric response of the film's bulk crystal in r²SCAN+rVV10, along the film's normal, at 0 K and in a fixed cell", "program": "our DFT code", "known_error": "Against measurements, the electronic value was 5% too high on average (41 crystals). The static one was a median of 5% off (43), but up to 60% too high where a mode is soft, and over three times too high in rutile.", "pressure_at_this_lattice_GPa": 1.2, "static_permittivity": 5.29, "electronic_permittivity": 1.96}, "structure": {"about": "As relaxed above. The first 168 atoms are the film's.", "cell_in_the_plane_A": [[6.053, 6.486], [-6.053, 6.486]], "symbols": "F Mg Mg F F F F Mg Mg F F F F Mg Mg F F F F Mg Mg F F F F Mg Mg F F F F Mg Mg F F F F Mg Mg F F F F Mg Mg F F F F Mg Mg F F F F Mg Mg F F F F Mg Mg F F F F Mg Mg F F F F Mg Mg F F F F Mg Mg F F F F Mg Mg F F F F Mg Mg F F F F Mg Mg F F F F Mg Mg F F F F Mg Mg F F F F Mg Mg F F F F Mg Mg F F F F Mg Mg F F F F Mg Mg F F F F Mg Mg F F F F Mg Mg F F F F Mg Mg F F F F Mg Mg F F F F Mg Mg F F F C C C C C C C C C C C C C C C C C C C C C C C C C C C C C C", "positions_A": "3.02 3.25 30.92; -3.03 6.50 29.49; -1.52 9.74 29.78; 4.54 5.27 29.70; -1.52 7.72 29.70; -3.03 9.74 28.36; -3.03 6.50 27.58; 3.02 3.25 26.40; -1.52 6.50 26.28; -1.52 8.45 26.35; -1.52 11.03 26.35; -3.03 6.50 25.02; -3.03 9.74 24.40; -3.03 6.50 23.05; -1.52 9.74 23.10; 4.54 5.22 23.07; -1.52 7.77 23.07; -3.03 9.74 21.80; -3.03 6.50 21.10; -3.03 9.74 19.82; -1.52 6.50 19.81; -1.52 8.46 19.82; -1.52 11.02 19.82; -3.03 6.50 18.53; -3.03 9.74 17.84; -3.03 6.50 16.57; -1.52 9.74 16.54; 4.54 5.22 16.56; -1.52 7.77 16.56; -3.03 9.74 15.25; -3.03 6.50 14.61; 3.02 3.25 13.26; -1.52 6.50 13.34; -1.52 8.45 13.30; -1.52 11.03 13.30; -3.03 6.50 12.04; 3.02 3.25 11.30; -3.03 6.49 10.12; -1.52 9.74 9.89; 4.54 5.27 9.93; -1.52 7.72 9.93; 3.02 3.25 8.76; 0.00 3.25 30.92; -6.06 6.50 29.49; 1.51 3.25 29.78; 1.51 5.27 29.70; -4.54 7.72 29.70; 0.00 3.25 28.36; 0.00 0.01 27.58; 0.00 3.25 26.40; -4.54 6.50 26.28; 1.51 1.97 26.35; 1.51 4.54 26.35; 0.00 0.01 25.02; 0.00 3.25 24.40; 0.00 0.01 23.05; 1.51 3.25 23.10; 1.51 5.22 23.07; -4.54 7.77 23.07; 0.00 3.25 21.80; 0.00 0.01 21.10; 0.00 3.25 19.82; -4.54 6.50 19.81; 1.51 1.97 19.82; 1.51 4.53 19.82; 0.00 0.01 18.53; 0.00 3.25 17.84; 0.00 0.01 16.57; 1.51 3.25 16.54; 1.51 5.22 16.56; -4.54 7.77 16.56; 0.00 3.25 15.25; 0.00 0.01 14.61; 0.00 3.25 13.26; -4.54 6.50 13.34; 1.51 1.97 13.30; 1.51 4.54 13.30; 0.00 12.98 12.04; 0.00 3.25 11.30; -6.06 6.50 10.12; 1.51 3.25 9.89; 1.51 5.27 9.93; -4.54 7.72 9.93; 0.00 3.25 8.77; 0.00 9.74 30.92; 0.00 6.50 29.49; 1.51 9.74 29.78; -4.54 5.27 29.70; 1.51 7.72 29.70; 0.00 9.74 28.36; 0.00 6.50 27.58; 0.00 9.74 26.40; 1.51 6.50 26.28; 1.51 8.45 26.35; 1.51 11.03 26.35; 0.00 6.50 25.02; 0.00 9.74 24.40; 0.00 6.50 23.05; 1.51 9.74 23.10; -4.54 5.22 23.07; 1.51 7.77 23.07; 0.00 9.74 21.80; 0.00 6.50 21.10; 0.00 9.74 19.82; 1.51 6.50 19.81; 1.51 8.46 19.82; 1.51 11.02 19.82; 0.00 6.50 18.53; 0.00 9.74 17.84; 0.00 6.50 16.57; 1.51 9.74 16.54; -4.54 5.22 16.56; 1.51 7.78 16.56; 0.00 9.74 15.25; 0.00 6.50 14.61; 0.00 9.74 13.26; 1.51 6.50 13.34; 1.51 8.45 13.30; 1.51 11.03 13.30; 0.00 6.50 12.04; 0.00 9.74 11.30; 0.00 6.50 10.12; 1.51 9.74 9.90; -4.54 5.27 9.93; 1.51 7.72 9.93; 0.00 9.74 8.77; -3.03 3.25 30.92; 3.02 6.50 29.49; -1.52 3.25 29.78; -1.52 5.27 29.70; 4.54 7.72 29.70; 3.02 9.74 28.36; 3.02 6.50 27.58; -3.03 3.25 26.40; 4.54 6.50 26.28; -1.52 1.97 26.35; -1.52 4.54 26.35; 3.02 6.50 25.02; 3.02 9.74 24.40; 3.02 6.50 23.05; -1.52 3.25 23.10; -1.52 5.22 23.07; 4.54 7.77 23.07; 3.02 9.74 21.80; 3.02 6.50 21.10; 3.02 9.74 19.82; 4.54 6.50 19.81; -1.52 1.97 19.82; -1.52 4.53 19.82; 3.02 6.50 18.53; 3.02 9.74 17.84; 3.02 6.50 16.57; -1.51 3.25 16.54; -1.52 5.22 16.56; 4.54 7.78 16.56; 3.02 9.74 15.25; 3.02 6.50 14.61; 3.02 9.74 13.26; 4.54 6.50 13.34; -1.51 1.97 13.30; -1.51 4.54 13.30; 3.02 6.50 12.04; -3.03 3.25 11.30; 3.02 6.50 10.12; -1.51 3.25 9.90; -1.51 5.27 9.93; 4.54 7.72 9.93; -3.03 3.25 8.77; 3.02 4.70 6.01; 1.81 3.97 6.01; -1.82 9.02 6.01; -3.03 8.30 6.01; -0.61 6.86 6.01; -1.82 6.13 6.01; 0.61 4.70 6.01; -0.61 3.97 6.00; 1.81 2.54 6.01; 0.61 1.81 6.01; -3.03 6.86 6.01; -4.24 6.13 6.01; -1.82 4.69 6.01; -3.03 3.97 6.00; -0.61 2.53 6.00; 4.24 8.30 6.01; -5.45 6.86 6.01; 5.45 6.13 6.01; -4.24 4.69 6.01; 0.60 10.46 6.00; 3.02 9.02 6.00; 1.81 8.30 6.01; 4.24 6.86 6.01; 3.02 6.13 6.01; -0.61 11.18 6.01; -1.82 10.46 6.01; 0.60 9.02 6.00; -0.61 8.30 6.01; 1.81 6.86 6.01; 0.60 6.13 6.01"}, "run_times": ["structure search with the learned potential PET-MAD and D3 (288 atoms): 1,221 s on 16 vCPUs (AMD EPYC).", "r²SCAN+rVV10 relaxation of the stack in our DFT code (198 atoms): 195 s on 16 vCPUs (AMD EPYC).", "r²SCAN+rVV10 gating of the stack with frozen ions in our DFT code (198 atoms): 312 s on 16 vCPUs (AMD EPYC).", "r²SCAN+rVV10 gating of the stack with relaxed ions in our DFT code (198 atoms): 501 s on 32 vCPUs (AMD EPYC).", "r²SCAN+rVV10 dielectric response of the bulk crystal in our DFT code (6 atoms): 23 s on 16 vCPUs (AMD EPYC)."]}